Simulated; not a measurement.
{"material": "amorphous Si₀.₆P₀.₄O₂.₂ on GaN", "family": "amorphous insulators on GaN and silicon carbide", "design": {"channel": "GaN", "host": "Si", "guest": "P", "share": 0.4, "nitrogen": 0}, "what": "one periodic stack of amorphous Si₀.₆P₀.₄O₂.₂ and GaN(0001), with two interfaces", "formula": "Ga120H18N120O86P14Si21", "method": "Quenched from the melt with the learned potential PET-MAD, and partly relaxed in r²SCAN with the channel's inner planes held. The barriers use this stack's line-up, HSE06 edges for the channel, and dielectric-dependent PBE0 edges for the vibrating glass. The channel is two mirrored halves, whose backs are capped with hydrogen and face each other across a gap.", "check_against_measurements": {"summary": "Barriers for holes were compared with 18 photoemission values from three groups, mostly of simple oxides on GaN. A change of insulator within one group's values was 0.63 eV off, against 1.03 eV for predicting no change, but among the metal oxides alone it was hardly better than predicting no change. Barriers for electrons failed the same check (1.6 eV off, no better than no change), and oxynitrides, the interface's own dipole and the other properties are unchecked.", "properties": {"barrier for holes": {"bar": "missed, with an error in a change of 0.63 eV, where 0.5 was allowed and predicting no change gives 1.03", "least_change_taken_as_resolved": "0.65 eV"}}, "failed": {"barrier for electrons": "an error in a change of 1.63 eV, against a bar of 0.50 and 1.60 for predicting no change"}}, "known_limit": "Against 12 measured cases on GaN and SiC, ten of this method's conduction edges were within about 0.8 eV, as often high as low. MgO's was about 3 eV too low, and that of an oxide of Al and Ti 1.5 eV too high. So a change in the barrier for electrons between insulators was no better than predicting none.", "caveats": ["By our own rule, a cell is partly crystallised if its cations' strongest Bragg peak is over half a perfect crystal's. Glassy ones have 0.15 to 0.4 of it, and some lie between.", "The hybrid's gaps of these glasses can miss those of real films by about 2 eV either way. Silica's is 9.9 eV against a measured 8.9 (Afanas'ev and Stesmans, 2000), and MgO's barriers on GaN are 2.3 eV for holes and 0.1 for electrons, against a measured 1.2 and 2.8 (Supardan and colleagues, 2019)."], "against_photoemission": "This very pair wasn't compared. In the check's SiO₂ on GaN, the barrier for holes is within 0.1 eV of the median of 2 series of measurements (whose values span 1.2 eV). This design may miss by another amount.", "quench_ps": 13.8, "partly_crystallised": false, "strongest_bragg_peak_of_the_cations": 0.365, "barriers_ev": {"electrons": 3.799, "holes": 2.806}, "r2scan_gap_at_one_k_point_ev": 1.743, "largest_force_left_ev_angstrom": 0.05, "structure_from_learned_potential": {"lattice_angstrom": [[9.567, 5.524, 0.0], [-9.567, 5.524, 0.0], [0.0, 0.0, 46.237]], "sites_fractional": [["Ga", 0.9996, 0.5008, 0.603], ["Ga", 0.1689, 0.8364, 0.6078], ["Ga", 0.001, 0.0004, 0.6027], ["Ga", 0.1659, 0.3333, 0.6075], ["Ga", 0.3306, 0.6648, 0.6039], ["Ga", 0.3402, 0.1667, 0.6051], ["Ga", 0.4955, 0.4978, 0.6106], ["Ga", 0.6569, 0.829, 0.6089], ["Ga", 0.4962, 0.9983, 0.6084], ["Ga", 0.6694, 0.3366, 0.6063], ["Ga", 0.8304, 0.6658, 0.6072], ["Ga", 0.8196, 0.1617, 0.6055], ["N", 0.1656, 0.6693, 0.5923], ["N", 0.333, 0.9964, 0.5915], ["N", 0.1683, 0.1665, 0.5932], ["N", 0.3316, 0.4968, 0.5931], ["N", 0.4996, 0.8346, 0.592], ["N", 0.5034, 0.3391, 0.5935], ["N", 0.6622, 0.6657, 0.595], ["N", 0.8292, 0.9955, 0.5946], ["N", 0.6565, 0.1667, 0.5914], ["N", 0.833, 0.5036, 0.5916], ["N", 0.9977, 0.8322, 0.5935], ["N", 0.9946, 0.327, 0.5933], ["Ga", 0.1673, 0.6683, 0.5502], ["Ga", 0.334, 0.999, 0.5504], ["Ga", 0.168, 0.1675, 0.5504], ["Ga", 0.3341, 0.4993, 0.5509], ["Ga", 0.5006, 0.8346, 0.5505], ["Ga", 0.5011, 0.3351, 0.5512], ["Ga", 0.6651, 0.6662, 0.5519], ["Ga", 0.8314, 0.9985, 0.5508], ["Ga", 0.6639, 0.1663, 0.5501], ["Ga", 0.8324, 0.5004, 0.55], ["Ga", 0.0, 0.832, 0.5506], ["Ga", 0.9996, 0.3319, 0.5506], ["N", 0.0, 0.5, 0.5368], ["N", 0.1667, 0.8333, 0.5368], ["N", 0.0, 0.0, 0.5368], ["N", 0.1667, 0.3333, 0.5368], ["N", 0.3333, 0.6667, 0.5368], ["N", 0.3333, 0.1667, 0.5368], ["N", 0.5, 0.5, 0.5368], ["N", 0.6667, 0.8333, 0.5368], ["N", 0.5, 0.0, 0.5368], ["N", 0.6667, 0.3333, 0.5368], ["N", 0.8333, 0.6667, 0.5368], ["N", 0.8333, 0.1667, 0.5368], ["Ga", 0.0, 0.5, 0.4945], ["Ga", 0.1667, 0.8333, 0.4945], ["Ga", 0.0, 0.0, 0.4945], ["Ga", 0.1667, 0.3333, 0.4945], ["Ga", 0.3333, 0.6667, 0.4945], ["Ga", 0.3333, 0.1667, 0.4945], ["Ga", 0.5, 0.5, 0.4945], ["Ga", 0.6667, 0.8333, 0.4945], ["Ga", 0.5, 0.0, 0.4945], ["Ga", 0.6667, 0.3333, 0.4945], ["Ga", 0.8333, 0.6667, 0.4945], ["Ga", 0.8333, 0.1667, 0.4945], ["N", 0.1667, 0.6667, 0.4806], ["N", 0.3333, 1.0, 0.4806], ["N", 0.1667, 0.1667, 0.4806], ["N", 0.3333, 0.5, 0.4806], ["N", 0.5, 0.8333, 0.4806], ["N", 0.5, 0.3333, 0.4806], ["N", 0.6667, 0.6667, 0.4806], ["N", 0.8333, 1.0, 0.4806], ["N", 0.6667, 0.1667, 0.4806], ["N", 0.8333, 0.5, 0.4806], ["N", 0.0, 0.8333, 0.4806], ["N", 1.0, 0.3333, 0.4806], ["Ga", 0.1667, 0.6667, 0.4383], ["Ga", 0.3333, 1.0, 0.4383], ["Ga", 0.1667, 0.1667, 0.4383], ["Ga", 0.3333, 0.5, 0.4383], ["Ga", 0.5, 0.8333, 0.4383], ["Ga", 0.5, 0.3333, 0.4383], ["Ga", 0.6667, 0.6667, 0.4383], ["Ga", 0.8333, 1.0, 0.4383], ["Ga", 0.6667, 0.1667, 0.4383], ["Ga", 0.8333, 0.5, 0.4383], ["Ga", 0.0, 0.8333, 0.4383], ["Ga", 1.0, 0.3333, 0.4383], ["N", 0.0, 0.5, 0.4245], ["N", 0.1667, 0.8333, 0.4245], ["N", 0.0, 0.0, 0.4245], ["N", 0.1667, 0.3333, 0.4245], ["N", 0.3333, 0.6667, 0.4245], ["N", 0.3333, 0.1667, 0.4245], ["N", 0.5, 0.5, 0.4245], ["N", 0.6667, 0.8333, 0.4245], ["N", 0.5, 0.0, 0.4245], ["N", 0.6667, 0.3333, 0.4245], ["N", 0.8333, 0.6667, 0.4245], ["N", 0.8333, 0.1667, 0.4245], ["Ga", 0.0, 0.5, 0.3821], ["Ga", 0.1667, 0.8333, 0.3821], ["Ga", 0.0, 0.0, 0.3821], ["Ga", 0.1667, 0.3333, 0.3821], ["Ga", 0.3333, 0.6667, 0.3821], ["Ga", 0.3333, 0.1667, 0.3821], ["Ga", 0.5, 0.5, 0.3821], ["Ga", 0.6667, 0.8333, 0.3821], ["Ga", 0.5, 0.0, 0.3821], ["Ga", 0.6667, 0.3333, 0.3821], ["Ga", 0.8333, 0.6667, 0.3821], ["Ga", 0.8333, 0.1667, 0.3821], ["N", 0.1667, 0.6667, 0.3683], ["N", 0.3333, 1.0, 0.3683], ["N", 0.1667, 0.1667, 0.3683], ["N", 0.3333, 0.5, 0.3683], ["N", 0.5, 0.8333, 0.3683], ["N", 0.5, 0.3333, 0.3683], ["N", 0.6667, 0.6667, 0.3683], ["N", 0.8333, 1.0, 0.3683], ["N", 0.6667, 0.1667, 0.3683], ["N", 0.8333, 0.5, 0.3683], ["N", 0.0, 0.8333, 0.3683], ["N", 1.0, 0.3333, 0.3683], ["H", 0.3333, 1.0, 0.3462], ["H", 0.1667, 0.1667, 0.3462], ["H", 0.3333, 0.5, 0.3462], ["H", 0.5, 0.8333, 0.3462], ["H", 0.6667, 0.6667, 0.3462], ["H", 0.6667, 0.1667, 0.3462], ["H", 0.8333, 0.5, 0.3462], ["H", 0.0, 0.8333, 0.3462], ["H", 1.0, 0.3333, 0.3462], ["Ga", 0.0018, 0.4973, 0.9986], ["Ga", 0.1707, 0.8376, 0.9982], ["Ga", 0.0087, 0.0086, 0.9981], ["Ga", 0.1715, 0.3344, 0.0007], ["Ga", 0.3406, 0.6677, 0.0007], ["Ga", 0.3329, 0.165, 0.0013], ["Ga", 0.5075, 0.4966, 0.9982], ["Ga", 0.6736, 0.8333, 0.004], ["Ga", 0.5038, 0.9975, 0.0019], ["Ga", 0.6689, 0.3339, 0.0013], ["Ga", 0.8456, 0.6698, 0.998], ["Ga", 0.8364, 0.1681, 0.9989], ["N", 0.1696, 0.6665, 0.0119], ["N", 0.3371, 0.9986, 0.0137], ["N", 0.1696, 0.1686, 0.016], ["N", 0.3432, 0.5022, 0.0131], ["N", 0.504, 0.8322, 0.0164], ["N", 0.5031, 0.3316, 0.0141], ["N", 0.6744, 0.6635, 0.0128], ["N", 0.8397, 0.0045, 0.0135], ["N", 0.6683, 0.1673, 0.014], ["N", 0.8363, 0.5001, 0.0136], ["N", 0.0048, 0.8391, 0.0132], ["N", 0.0035, 0.3339, 0.0139], ["Ga", 0.1667, 0.6667, 0.0551], ["Ga", 0.3332, 0.9995, 0.0559], ["Ga", 0.1663, 0.1665, 0.0567], ["Ga", 0.335, 0.5, 0.0556], ["Ga", 0.5, 0.833, 0.0573], ["Ga", 0.5001, 0.3331, 0.0561], ["Ga", 0.6678, 0.6649, 0.0556], ["Ga", 0.8359, 0.0021, 0.0559], ["Ga", 0.6672, 0.1669, 0.0562], ["Ga", 0.8341, 0.5006, 0.0557], ["Ga", 0.0006, 0.8348, 0.0552], ["Ga", 0.0005, 0.3335, 0.0557], ["N", 0.0, 0.5, 0.07], ["N", 0.1667, 0.8333, 0.07], ["N", 0.0, 0.0, 0.07], ["N", 0.1667, 0.3333, 0.07], ["N", 0.3333, 0.6667, 0.07], ["N", 0.3333, 0.1667, 0.07], ["N", 0.5, 0.5, 0.07], ["N", 0.6667, 0.8333, 0.07], ["N", 0.5, 0.0, 0.07], ["N", 0.6667, 0.3333, 0.07], ["N", 0.8333, 0.6667, 0.07], ["N", 0.8333, 0.1667, 0.07], ["Ga", 0.0, 0.5, 0.1123], ["Ga", 0.1667, 0.8333, 0.1123], ["Ga", 0.0, 0.0, 0.1123], ["Ga", 0.1667, 0.3333, 0.1123], ["Ga", 0.3333, 0.6667, 0.1123], ["Ga", 0.3333, 0.1667, 0.1123], ["Ga", 0.5, 0.5, 0.1123], ["Ga", 0.6667, 0.8333, 0.1123], ["Ga", 0.5, 0.0, 0.1123], ["Ga", 0.6667, 0.3333, 0.1123], ["Ga", 0.8333, 0.6667, 0.1123], ["Ga", 0.8333, 0.1667, 0.1123], ["N", 0.1667, 0.6667, 0.1262], ["N", 0.3333, 1.0, 0.1262], ["N", 0.1667, 0.1667, 0.1262], ["N", 0.3333, 0.5, 0.1262], ["N", 0.5, 0.8333, 0.1262], ["N", 0.5, 0.3333, 0.1262], ["N", 0.6667, 0.6667, 0.1262], ["N", 0.8333, 1.0, 0.1262], ["N", 0.6667, 0.1667, 0.1262], ["N", 0.8333, 0.5, 0.1262], ["N", 0.0, 0.8333, 0.1262], ["N", 1.0, 0.3333, 0.1262], ["Ga", 0.1667, 0.6667, 0.1685], ["Ga", 0.3333, 1.0, 0.1685], ["Ga", 0.1667, 0.1667, 0.1685], ["Ga", 0.3333, 0.5, 0.1685], ["Ga", 0.5, 0.8333, 0.1685], ["Ga", 0.5, 0.3333, 0.1685], ["Ga", 0.6667, 0.6667, 0.1685], ["Ga", 0.8333, 1.0, 0.1685], ["Ga", 0.6667, 0.1667, 0.1685], ["Ga", 0.8333, 0.5, 0.1685], ["Ga", 0.0, 0.8333, 0.1685], ["Ga", 1.0, 0.3333, 0.1685], ["N", 0.0, 0.5, 0.1824], ["N", 0.1667, 0.8333, 0.1824], ["N", 0.0, 0.0, 0.1824], ["N", 0.1667, 0.3333, 0.1824], ["N", 0.3333, 0.6667, 0.1824], ["N", 0.3333, 0.1667, 0.1824], ["N", 0.5, 0.5, 0.1824], ["N", 0.6667, 0.8333, 0.1824], ["N", 0.5, 0.0, 0.1824], ["N", 0.6667, 0.3333, 0.1824], ["N", 0.8333, 0.6667, 0.1824], ["N", 0.8333, 0.1667, 0.1824], ["Ga", 0.0, 0.5, 0.2247], ["Ga", 0.1667, 0.8333, 0.2247], ["Ga", 0.0, 0.0, 0.2247], ["Ga", 0.1667, 0.3333, 0.2247], ["Ga", 0.3333, 0.6667, 0.2247], ["Ga", 0.3333, 0.1667, 0.2247], ["Ga", 0.5, 0.5, 0.2247], ["Ga", 0.6667, 0.8333, 0.2247], ["Ga", 0.5, 0.0, 0.2247], ["Ga", 0.6667, 0.3333, 0.2247], ["Ga", 0.8333, 0.6667, 0.2247], ["Ga", 0.8333, 0.1667, 0.2247], ["N", 0.1667, 0.6667, 0.2385], ["N", 0.3333, 1.0, 0.2385], ["N", 0.1667, 0.1667, 0.2385], ["N", 0.3333, 0.5, 0.2385], ["N", 0.5, 0.8333, 0.2385], ["N", 0.5, 0.3333, 0.2385], ["N", 0.6667, 0.6667, 0.2385], ["N", 0.8333, 1.0, 0.2385], ["N", 0.6667, 0.1667, 0.2385], ["N", 0.8333, 0.5, 0.2385], ["N", 0.0, 0.8333, 0.2385], ["N", 1.0, 0.3333, 0.2385], ["H", 0.3333, 1.0, 0.2606], ["H", 0.1667, 0.1667, 0.2606], ["H", 0.3333, 0.5, 0.2606], ["H", 0.5, 0.8333, 0.2606], ["H", 0.6667, 0.6667, 0.2606], ["H", 0.6667, 0.1667, 0.2606], ["H", 0.8333, 0.5, 0.2606], ["H", 0.0, 0.8333, 0.2606], ["H", 1.0, 0.3333, 0.2606], ["Si", 0.533, 0.5063, 0.857], ["Si", 0.364, 0.2496, 0.8991], ["P", 0.8512, 0.3396, 0.879], ["O", 0.3108, 0.1691, 0.963], ["O", 0.0358, 0.0555, 0.9595], ["P", 0.4585, 0.7967, 0.6573], ["O", 0.8342, 0.9752, 0.7916], ["O", 0.6336, 0.9776, 0.8132], ["P", 0.9296, 0.135, 0.7983], ["O", 0.0828, 0.6881, 0.9135], ["O", 0.731, 0.377, 0.6455], ["O", 0.127, 0.6534, 0.7818], ["O", 0.811, 0.8837, 0.8883], ["O", 0.6032, 0.7583, 0.7851], ["O", 0.8306, 0.6748, 0.6468], ["O", 0.1652, 0.8458, 0.9588], ["O", 0.4603, 0.5669, 0.7037], ["O", 0.4458, 0.3239, 0.6979], ["O", 0.5128, 0.9597, 0.9628], ["O", 0.3708, 0.6896, 0.7455], ["O", 0.8852, 0.4406, 0.7757], ["O", 0.3027, 0.0423, 0.6934], ["O", 0.1732, 0.8524, 0.8665], ["O", 0.4767, 0.529, 0.8264], ["O", 0.9305, 0.1154, 0.6587], ["O", 0.8875, 0.4955, 0.8715], ["O", 0.6885, 0.3486, 0.9568], ["O", 0.4888, 0.481, 0.6498], ["O", 0.5621, 0.0714, 0.904], ["O", 0.7431, 0.0724, 0.6992], ["O", 0.011, 0.3551, 0.7426], ["Si", 0.0953, 0.1954, 0.6672], ["Si", 0.1437, 0.3647, 0.7235], ["O", 0.7597, 0.2664, 0.7381], ["O", 0.2424, 0.3446, 0.747], ["O", 0.0018, 0.3567, 0.8762], ["Si", 0.1859, 0.191, 0.9504], ["Si", 0.438, 0.1783, 0.7065], ["O", 0.4903, 0.0668, 0.7907], ["P", 0.6135, 0.4206, 0.9368], ["O", 0.0453, 0.1775, 0.7752], ["Si", 0.8366, 0.5791, 0.8511], ["O", 0.5788, 0.6477, 0.8759], ["O", 0.5532, 0.8432, 0.9207], ["O", 0.9659, 0.175, 0.8281], ["P", 0.8328, 0.6584, 0.6799], ["O", 0.1775, 0.328, 0.6466], ["P", 0.5133, 0.9266, 0.8977], ["O", 0.4302, 0.7777, 0.6906], ["O", 0.7233, 0.1185, 0.6403], ["O", 0.9808, 0.8446, 0.917], ["P", 0.4795, 0.9646, 0.8152], ["O", 0.2942, 0.5701, 0.7917], ["O", 0.281, 0.326, 0.7987], ["P", 0.5263, 0.8337, 0.954], ["P", 0.6833, 0.8707, 0.8052], ["P", 0.9357, 0.8581, 0.8872], ["O", 0.4557, 0.9273, 0.6471], ["Si", 0.2982, 0.7161, 0.7753], ["O", 0.5534, 0.4772, 0.9595], ["Si", 0.6554, 0.1243, 0.7183], ["O", 0.7455, 0.2373, 0.8598], ["O", 0.8103, 0.1909, 0.9606], ["O", 0.9121, 0.6115, 0.8194], ["O", 0.9988, 0.5068, 0.6426], ["O", 0.7219, 0.8313, 0.8349], ["P", 0.8695, 0.4349, 0.6616], ["Si", 0.9968, 0.552, 0.801], ["Si", 0.2459, 0.0236, 0.6606], ["O", 0.3923, 0.6962, 0.9611], ["O", 0.3161, 0.1009, 0.8819], ["Si", 0.8118, 0.1484, 0.6691], ["O", 0.9179, 0.7835, 0.6967], ["O", 0.7106, 0.5183, 0.9152], ["O", 0.0553, 0.9881, 0.8721], ["O", 0.8856, 0.5428, 0.6848], ["O", 0.449, 0.9975, 0.8437], ["Si", 0.5131, 0.481, 0.6838], ["O", 0.1774, 0.6219, 0.866], ["O", 0.581, 0.8908, 0.8713], ["O", 0.8254, 0.326, 0.9119], ["O", 0.4381, 0.1472, 0.7408], ["O", 0.8931, 0.6713, 0.9597], ["O", 0.2104, 0.5139, 0.708], ["O", 0.0248, 0.4568, 0.8229], ["O", 0.5608, 0.0057, 0.7408], ["Si", 0.1929, 0.743, 0.8873], ["O", 0.3866, 0.8126, 0.8047], ["Si", 0.4323, 0.0149, 0.7575], ["O", 0.099, 0.2401, 0.7008], ["Si", 0.3723, 0.6411, 0.7132], ["O", 0.3533, 0.8257, 0.8974], ["O", 0.2302, 0.1175, 0.7665], ["Si", 0.6675, 0.8099, 0.8685], ["O", 0.3762, 0.1441, 0.6423], ["O", 0.9699, 0.4674, 0.9595], ["O", 0.2306, 0.4377, 0.8434], ["O", 0.3041, 0.8611, 0.7585], ["O", 0.6005, 0.809, 0.6487], ["P", 0.8785, 0.3177, 0.7596], ["Si", 0.0288, 0.7531, 0.9398], ["O", 0.6804, 0.5634, 0.6905], ["Si", 0.3225, 0.4779, 0.8138], ["O", 0.6578, 0.8349, 0.9645], ["P", 0.2112, 0.2351, 0.7721], ["O", 0.1913, 0.3321, 0.962], ["O", 0.1264, 0.0711, 0.6598], ["O", 0.6717, 0.5007, 0.848], ["O", 0.8433, 0.1999, 0.7821], ["O", 0.8778, 0.3168, 0.6781], ["O", 0.4214, 0.3712, 0.8747], ["O", 0.1727, 0.8706, 0.6463], ["O", 0.5819, 0.1808, 0.6961], ["O", 0.2175, 0.0446, 0.8296], ["P", 0.2042, 0.0037, 0.8598], ["O", 0.8909, 0.731, 0.8672], ["Si", 0.1088, 0.4669, 0.8524], ["Si", 0.8347, 0.3334, 0.9469], ["O", 0.4932, 0.2888, 0.9212], ["O", 0.3375, 0.6644, 0.6437], ["O", 0.2237, 0.22, 0.9155]]}, "structure_after_r2scan": {"lattice_angstrom": [[9.567, 5.524, 0.0], [-9.567, 5.524, 0.0], [0.0, 0.0, 46.237]], "sites_fractional": [["Ga", 0.9995, 0.5003, 0.6034], ["Ga", 0.1691, 0.8361, 0.6081], ["Ga", 0.0013, 0.0003, 0.6037], ["Ga", 0.1661, 0.3324, 0.6077], ["Ga", 0.3306, 0.6636, 0.6041], ["Ga", 0.3398, 0.1661, 0.6054], ["Ga", 0.4964, 0.4972, 0.6107], ["Ga", 0.6569, 0.8283, 0.609], ["Ga", 0.4969, 0.9974, 0.6084], ["Ga", 0.6697, 0.3357, 0.6064], ["Ga", 0.8309, 0.6658, 0.6073], ["Ga", 0.8194, 0.1608, 0.6056], ["N", 0.1657, 0.6687, 0.5926], ["N", 0.3337, 0.9963, 0.5918], ["N", 0.1682, 0.1659, 0.5931], ["N", 0.3321, 0.496, 0.5932], ["N", 0.4994, 0.8335, 0.592], ["N", 0.5037, 0.3382, 0.5937], ["N", 0.6626, 0.6654, 0.595], ["N", 0.8293, 0.995, 0.5947], ["N", 0.6569, 0.1662, 0.5913], ["N", 0.8332, 0.5033, 0.5918], ["N", 0.9983, 0.8323, 0.5936], ["N", 0.9948, 0.3269, 0.5935], ["Ga", 0.1672, 0.6683, 0.5504], ["Ga", 0.3342, 0.9991, 0.5506], ["Ga", 0.1678, 0.1673, 0.5505], ["Ga", 0.3341, 0.4991, 0.551], ["Ga", 0.5006, 0.8346, 0.5505], ["Ga", 0.5012, 0.335, 0.5513], ["Ga", 0.6652, 0.6661, 0.5519], ["Ga", 0.8316, 0.9985, 0.5509], ["Ga", 0.6638, 0.1663, 0.5501], ["Ga", 0.8325, 0.5004, 0.5501], ["Ga", 0.0001, 0.8323, 0.5507], ["Ga", 0.9996, 0.3319, 0.5508], ["N", 0.0, 0.5, 0.5368], ["N", 0.1667, 0.8333, 0.5368], ["N", 0.0, 0.0, 0.5368], ["N", 0.1667, 0.3333, 0.5368], ["N", 0.3333, 0.6667, 0.5368], ["N", 0.3333, 0.1667, 0.5368], ["N", 0.5, 0.5, 0.5368], ["N", 0.6667, 0.8333, 0.5368], ["N", 0.5, 0.0, 0.5368], ["N", 0.6667, 0.3333, 0.5368], ["N", 0.8333, 0.6667, 0.5368], ["N", 0.8333, 0.1667, 0.5368], ["Ga", 0.0, 0.5, 0.4945], ["Ga", 0.1667, 0.8333, 0.4945], ["Ga", 0.0, 0.0, 0.4945], ["Ga", 0.1667, 0.3333, 0.4945], ["Ga", 0.3333, 0.6667, 0.4945], ["Ga", 0.3333, 0.1667, 0.4945], ["Ga", 0.5, 0.5, 0.4945], ["Ga", 0.6667, 0.8333, 0.4945], ["Ga", 0.5, 0.0, 0.4945], ["Ga", 0.6667, 0.3333, 0.4945], ["Ga", 0.8333, 0.6667, 0.4945], ["Ga", 0.8333, 0.1667, 0.4945], ["N", 0.1667, 0.6667, 0.4806], ["N", 0.3333, 1.0, 0.4806], ["N", 0.1667, 0.1667, 0.4806], ["N", 0.3333, 0.5, 0.4806], ["N", 0.5, 0.8333, 0.4806], ["N", 0.5, 0.3333, 0.4806], ["N", 0.6667, 0.6667, 0.4806], ["N", 0.8333, 1.0, 0.4806], ["N", 0.6667, 0.1667, 0.4806], ["N", 0.8333, 0.5, 0.4806], ["N", 0.0, 0.8333, 0.4806], ["N", 1.0, 0.3333, 0.4806], ["Ga", 0.1667, 0.6667, 0.4383], ["Ga", 0.3333, 1.0, 0.4383], ["Ga", 0.1667, 0.1667, 0.4383], ["Ga", 0.3333, 0.5, 0.4383], ["Ga", 0.5, 0.8333, 0.4383], ["Ga", 0.5, 0.3333, 0.4383], ["Ga", 0.6667, 0.6667, 0.4383], ["Ga", 0.8333, 1.0, 0.4383], ["Ga", 0.6667, 0.1667, 0.4383], ["Ga", 0.8333, 0.5, 0.4383], ["Ga", 0.0, 0.8333, 0.4383], ["Ga", 1.0, 0.3333, 0.4383], ["N", 0.0, 0.5, 0.4245], ["N", 0.1667, 0.8333, 0.4245], ["N", 0.0, 0.0, 0.4245], ["N", 0.1667, 0.3333, 0.4245], ["N", 0.3333, 0.6667, 0.4245], ["N", 0.3333, 0.1667, 0.4245], ["N", 0.5, 0.5, 0.4245], ["N", 0.6667, 0.8333, 0.4245], ["N", 0.5, 0.0, 0.4245], ["N", 0.6667, 0.3333, 0.4245], ["N", 0.8333, 0.6667, 0.4245], ["N", 0.8333, 0.1667, 0.4245], ["Ga", 0.0, 0.5, 0.3821], ["Ga", 0.1667, 0.8333, 0.3821], ["Ga", 0.0, 0.0, 0.3821], ["Ga", 0.1667, 0.3333, 0.3821], ["Ga", 0.3333, 0.6667, 0.3821], ["Ga", 0.3333, 0.1667, 0.3821], ["Ga", 0.5, 0.5, 0.3821], ["Ga", 0.6667, 0.8333, 0.3821], ["Ga", 0.5, 0.0, 0.3821], ["Ga", 0.6667, 0.3333, 0.3821], ["Ga", 0.8333, 0.6667, 0.3821], ["Ga", 0.8333, 0.1667, 0.3821], ["N", 0.1667, 0.6667, 0.3683], ["N", 0.3333, 1.0, 0.3683], ["N", 0.1667, 0.1667, 0.3683], ["N", 0.3333, 0.5, 0.3683], ["N", 0.5, 0.8333, 0.3683], ["N", 0.5, 0.3333, 0.3683], ["N", 0.6667, 0.6667, 0.3683], ["N", 0.8333, 1.0, 0.3683], ["N", 0.6667, 0.1667, 0.3683], ["N", 0.8333, 0.5, 0.3683], ["N", 0.0, 0.8333, 0.3683], ["N", 1.0, 0.3333, 0.3683], ["H", 0.3333, 1.0, 0.3462], ["H", 0.1667, 0.1667, 0.3462], ["H", 0.3333, 0.5, 0.3462], ["H", 0.5, 0.8333, 0.3462], ["H", 0.6667, 0.6667, 0.3462], ["H", 0.6667, 0.1667, 0.3462], ["H", 0.8333, 0.5, 0.3462], ["H", 0.0, 0.8333, 0.3462], ["H", 1.0, 0.3333, 0.3462], ["Ga", 0.0001, 0.4977, 0.9986], ["Ga", 0.1683, 0.8376, 0.998], ["Ga", 0.007, 0.0088, 0.9983], ["Ga", 0.17, 0.3349, 0.0009], ["Ga", 0.3385, 0.6679, 0.0009], ["Ga", 0.3314, 0.1657, 0.0013], ["Ga", 0.5062, 0.4972, 0.9985], ["Ga", 0.6716, 0.8339, 0.0036], ["Ga", 0.5021, 0.9982, 0.002], ["Ga", 0.6676, 0.3344, 0.0013], ["Ga", 0.844, 0.6705, 0.9981], ["Ga", 0.8352, 0.1695, 0.9989], ["N", 0.168, 0.667, 0.0118], ["N", 0.3352, 0.9989, 0.0135], ["N", 0.1683, 0.169, 0.0161], ["N", 0.3421, 0.5027, 0.0131], ["N", 0.5027, 0.8328, 0.0164], ["N", 0.5021, 0.3322, 0.0141], ["N", 0.673, 0.6646, 0.0127], ["N", 0.8379, 0.0049, 0.0133], ["N", 0.667, 0.168, 0.014], ["N", 0.835, 0.5006, 0.0136], ["N", 0.0036, 0.8395, 0.0133], ["N", 0.0023, 0.3346, 0.0139], ["Ga", 0.1663, 0.6668, 0.0551], ["Ga", 0.3328, 0.9994, 0.0559], ["Ga", 0.1661, 0.1665, 0.0568], ["Ga", 0.3348, 0.5001, 0.0557], ["Ga", 0.4999, 0.8331, 0.0574], ["Ga", 0.5, 0.3331, 0.0562], ["Ga", 0.6678, 0.6653, 0.0556], ["Ga", 0.8356, 0.0021, 0.0557], ["Ga", 0.667, 0.167, 0.0562], ["Ga", 0.834, 0.5007, 0.0558], ["Ga", 0.0005, 0.8348, 0.0553], ["Ga", 0.0003, 0.3336, 0.0558], ["N", 0.0, 0.5, 0.07], ["N", 0.1667, 0.8333, 0.07], ["N", 0.0, 0.0, 0.07], ["N", 0.1667, 0.3333, 0.07], ["N", 0.3333, 0.6667, 0.07], ["N", 0.3333, 0.1667, 0.07], ["N", 0.5, 0.5, 0.07], ["N", 0.6667, 0.8333, 0.07], ["N", 0.5, 0.0, 0.07], ["N", 0.6667, 0.3333, 0.07], ["N", 0.8333, 0.6667, 0.07], ["N", 0.8333, 0.1667, 0.07], ["Ga", 0.0, 0.5, 0.1123], ["Ga", 0.1667, 0.8333, 0.1123], ["Ga", 0.0, 0.0, 0.1123], ["Ga", 0.1667, 0.3333, 0.1123], ["Ga", 0.3333, 0.6667, 0.1123], ["Ga", 0.3333, 0.1667, 0.1123], ["Ga", 0.5, 0.5, 0.1123], ["Ga", 0.6667, 0.8333, 0.1123], ["Ga", 0.5, 0.0, 0.1123], ["Ga", 0.6667, 0.3333, 0.1123], ["Ga", 0.8333, 0.6667, 0.1123], ["Ga", 0.8333, 0.1667, 0.1123], ["N", 0.1667, 0.6667, 0.1262], ["N", 0.3333, 1.0, 0.1262], ["N", 0.1667, 0.1667, 0.1262], ["N", 0.3333, 0.5, 0.1262], ["N", 0.5, 0.8333, 0.1262], ["N", 0.5, 0.3333, 0.1262], ["N", 0.6667, 0.6667, 0.1262], ["N", 0.8333, 1.0, 0.1262], ["N", 0.6667, 0.1667, 0.1262], ["N", 0.8333, 0.5, 0.1262], ["N", 0.0, 0.8333, 0.1262], ["N", 1.0, 0.3333, 0.1262], ["Ga", 0.1667, 0.6667, 0.1685], ["Ga", 0.3333, 1.0, 0.1685], ["Ga", 0.1667, 0.1667, 0.1685], ["Ga", 0.3333, 0.5, 0.1685], ["Ga", 0.5, 0.8333, 0.1685], ["Ga", 0.5, 0.3333, 0.1685], ["Ga", 0.6667, 0.6667, 0.1685], ["Ga", 0.8333, 1.0, 0.1685], ["Ga", 0.6667, 0.1667, 0.1685], ["Ga", 0.8333, 0.5, 0.1685], ["Ga", 0.0, 0.8333, 0.1685], ["Ga", 1.0, 0.3333, 0.1685], ["N", 0.0, 0.5, 0.1824], ["N", 0.1667, 0.8333, 0.1824], ["N", 0.0, 0.0, 0.1824], ["N", 0.1667, 0.3333, 0.1824], ["N", 0.3333, 0.6667, 0.1824], ["N", 0.3333, 0.1667, 0.1824], ["N", 0.5, 0.5, 0.1824], ["N", 0.6667, 0.8333, 0.1824], ["N", 0.5, 0.0, 0.1824], ["N", 0.6667, 0.3333, 0.1824], ["N", 0.8333, 0.6667, 0.1824], ["N", 0.8333, 0.1667, 0.1824], ["Ga", 0.0, 0.5, 0.2247], ["Ga", 0.1667, 0.8333, 0.2247], ["Ga", 0.0, 0.0, 0.2247], ["Ga", 0.1667, 0.3333, 0.2247], ["Ga", 0.3333, 0.6667, 0.2247], ["Ga", 0.3333, 0.1667, 0.2247], ["Ga", 0.5, 0.5, 0.2247], ["Ga", 0.6667, 0.8333, 0.2247], ["Ga", 0.5, 0.0, 0.2247], ["Ga", 0.6667, 0.3333, 0.2247], ["Ga", 0.8333, 0.6667, 0.2247], ["Ga", 0.8333, 0.1667, 0.2247], ["N", 0.1667, 0.6667, 0.2385], ["N", 0.3333, 1.0, 0.2385], ["N", 0.1667, 0.1667, 0.2385], ["N", 0.3333, 0.5, 0.2385], ["N", 0.5, 0.8333, 0.2385], ["N", 0.5, 0.3333, 0.2385], ["N", 0.6667, 0.6667, 0.2385], ["N", 0.8333, 1.0, 0.2385], ["N", 0.6667, 0.1667, 0.2385], ["N", 0.8333, 0.5, 0.2385], ["N", 0.0, 0.8333, 0.2385], ["N", 1.0, 0.3333, 0.2385], ["H", 0.3333, 1.0, 0.2606], ["H", 0.1667, 0.1667, 0.2606], ["H", 0.3333, 0.5, 0.2606], ["H", 0.5, 0.8333, 0.2606], ["H", 0.6667, 0.6667, 0.2606], ["H", 0.6667, 0.1667, 0.2606], ["H", 0.8333, 0.5, 0.2606], ["H", 0.0, 0.8333, 0.2606], ["H", 1.0, 0.3333, 0.2606], ["Si", 0.5253, 0.506, 0.8562], ["Si", 0.3586, 0.2504, 0.8987], ["P", 0.845, 0.3415, 0.8786], ["O", 0.3086, 0.1716, 0.9632], ["O", 0.0342, 0.0537, 0.9597], ["P", 0.4584, 0.7967, 0.6573], ["O", 0.8243, 0.9775, 0.7907], ["O", 0.6248, 0.9796, 0.8132], ["P", 0.9238, 0.1365, 0.7974], ["O", 0.0761, 0.6902, 0.9128], ["O", 0.7285, 0.375, 0.6458], ["O", 0.1211, 0.6556, 0.7813], ["O", 0.8019, 0.884, 0.8879], ["O", 0.5924, 0.7599, 0.785], ["O", 0.8317, 0.6739, 0.647], ["O", 0.1579, 0.8443, 0.9586], ["O", 0.4605, 0.5674, 0.7042], ["O", 0.4505, 0.3272, 0.6977], ["O", 0.5076, 0.9598, 0.9629], ["O", 0.3623, 0.686, 0.7449], ["O", 0.88, 0.4435, 0.7744], ["O", 0.2953, 0.0448, 0.6938], ["O", 0.1638, 0.854, 0.8659], ["O", 0.4689, 0.5282, 0.8256], ["O", 0.926, 0.1139, 0.6584], ["O", 0.8796, 0.497, 0.8714], ["O", 0.6844, 0.3493, 0.9565], ["O", 0.4919, 0.4847, 0.65], ["O", 0.5559, 0.0708, 0.9042], ["O", 0.7386, 0.0689, 0.6991], ["O", 0.0086, 0.3586, 0.7419], ["Si", 0.09, 0.1918, 0.667], ["Si", 0.1393, 0.3641, 0.7226], ["O", 0.7566, 0.267, 0.7367], ["O", 0.2373, 0.3462, 0.7465], ["O", 0.9953, 0.3591, 0.8753], ["Si", 0.1824, 0.1911, 0.9504], ["Si", 0.4352, 0.1783, 0.7062], ["O", 0.4804, 0.067, 0.7908], ["P", 0.6084, 0.4205, 0.9366], ["O", 0.0394, 0.1755, 0.7745], ["Si", 0.829, 0.5795, 0.8505], ["O", 0.571, 0.6478, 0.875], ["O", 0.5415, 0.8401, 0.9203], ["O", 0.9593, 0.1751, 0.8273], ["P", 0.8354, 0.6596, 0.6801], ["O", 0.1755, 0.3249, 0.6468], ["P", 0.5045, 0.9261, 0.8973], ["O", 0.4306, 0.7776, 0.6905], ["O", 0.7206, 0.1193, 0.6403], ["O", 0.9701, 0.8432, 0.9167], ["P", 0.4696, 0.9637, 0.8151], ["O", 0.2862, 0.5695, 0.7913], ["O", 0.2733, 0.3243, 0.7981], ["P", 0.5195, 0.8333, 0.9537], ["P", 0.6746, 0.8735, 0.8046], ["P", 0.9268, 0.8582, 0.8867], ["O", 0.4537, 0.9264, 0.6472], ["Si", 0.2917, 0.716, 0.7748], ["O", 0.5478, 0.475, 0.9595], ["Si", 0.6506, 0.1211, 0.7181], ["O", 0.7375, 0.2376, 0.8601], ["O", 0.8086, 0.1941, 0.9607], ["O", 0.9056, 0.6124, 0.8189], ["O", 0.9965, 0.5047, 0.6431], ["O", 0.7147, 0.834, 0.8343], ["P", 0.8668, 0.4327, 0.6618], ["Si", 0.9898, 0.5539, 0.8001], ["Si", 0.2399, 0.0219, 0.6608], ["O", 0.386, 0.6966, 0.9613], ["O", 0.3079, 0.1006, 0.8818], ["Si", 0.8074, 0.1463, 0.6691], ["O", 0.9257, 0.7846, 0.6965], ["O", 0.705, 0.5193, 0.9152], ["O", 0.0473, 0.9895, 0.8722], ["O", 0.8813, 0.5391, 0.6853], ["O", 0.4382, 0.9953, 0.8436], ["Si", 0.5158, 0.4847, 0.684], ["O", 0.1687, 0.6235, 0.8648], ["O", 0.5716, 0.8894, 0.871], ["O", 0.8235, 0.3294, 0.9117], ["O", 0.4375, 0.1488, 0.7405], ["O", 0.8868, 0.6728, 0.9596], ["O", 0.2089, 0.5113, 0.7063], ["O", 0.0159, 0.4562, 0.8218], ["O", 0.5604, 0.0071, 0.7417], ["Si", 0.1843, 0.744, 0.8862], ["O", 0.3776, 0.8115, 0.8047], ["Si", 0.4292, 0.0159, 0.7573], ["O", 0.0924, 0.2359, 0.7007], ["Si", 0.3693, 0.6393, 0.7129], ["O", 0.3443, 0.8276, 0.8967], ["O", 0.2263, 0.1191, 0.7649], ["Si", 0.6593, 0.8102, 0.8677], ["O", 0.3697, 0.1446, 0.6429], ["O", 0.9658, 0.4697, 0.9595], ["O", 0.2225, 0.4373, 0.8426], ["O", 0.3017, 0.8619, 0.7579], ["O", 0.6012, 0.8109, 0.6488], ["P", 0.8748, 0.321, 0.7584], ["Si", 0.0215, 0.7533, 0.9393], ["O", 0.6831, 0.5713, 0.6912], ["Si", 0.3148, 0.4767, 0.8131], ["O", 0.6512, 0.8345, 0.9641], ["P", 0.2054, 0.2348, 0.7713], ["O", 0.1847, 0.3303, 0.9622], ["O", 0.1163, 0.0642, 0.6592], ["O", 0.664, 0.5, 0.8476], ["O", 0.8413, 0.2049, 0.7811], ["O", 0.8748, 0.3146, 0.6785], ["O", 0.4142, 0.3725, 0.8745], ["O", 0.1726, 0.8692, 0.6466], ["O", 0.574, 0.172, 0.6954], ["O", 0.2089, 0.0496, 0.8296], ["P", 0.1956, 0.0057, 0.8594], ["O", 0.8821, 0.7314, 0.8667], ["Si", 0.1012, 0.4681, 0.8512], ["Si", 0.8313, 0.3352, 0.9466], ["O", 0.4879, 0.2891, 0.9208], ["O", 0.3383, 0.6635, 0.6439], ["O", 0.2198, 0.2216, 0.9156]]}, "definitions": "The barrier for holes is the channel's valence edge less the insulator's, and that for electrons is the insulator's conduction edge less the channel's. By our own rule, the glass's valence edge passes over one filled level for every 20 anions, which in oxides usually puts it 0.2 to 0.7 eV under the highest, and with nitrogen can put it further. Its conduction edge passes over up to as many empty levels that are spread over fewer than ten atoms.", "run_times": ["r²SCAN and HSE06 on the channel's crystal (4 atoms): 11 s on 16 vCPUs (Intel Xeon).", "melt, quench and vibrations of the glass with PET-MAD, 6 runs (112 atoms): 1,747 to 2,928 s each on 4 vCPUs (AMD EPYC).", "r²SCAN relaxation of the glass in the DFT code, 6 runs (112 atoms): 203 to 771 s each on 16 vCPUs (AMD EPYC, Intel Xeon).", "levels of the glass in the DFT code, once with HSE06 and twice with dielectric-dependent PBE0, 6 runs (112 atoms): 220 to 717 s each on 16 vCPUs (AMD EPYC, Intel Xeon).", "melt and quench of the insulator on the channel with PET-MAD, 10 runs (289 atoms): 1,293 to 3,683 s each on 16 vCPUs (AMD EPYC).", "r²SCAN relaxation of the stack in the DFT code, 10 runs (379 atoms): 334 to 2,213 s each on 16 vCPUs (AMD EPYC, Intel Xeon)."]}